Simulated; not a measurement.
{"formula": "Li2YScSe4", "space_group": "P2/m", "property": "band gap", "method": {"name": "HSE06, without phonons or spin–orbit coupling, but for the values that name the coupling", "program": "dft", "known_error": "In our tests on 150 semiconductors to which it gave 1 to 4 eV, HSE06 missed the measured gap by 0.3 eV on average, and was up to about 1 eV too narrow in ionic ones."}, "notes": ["HSE06's band edges were sought on its k-mesh, at points where the ground state's bands lie at or near their edges, and where its own levels pointed to a narrower gap. So a place that symmetry doesn't fix is usually taken from those bands, and is only rough.", "The change that spin–orbit coupling makes to the gap is from HSE06 made self-consistent with it.", "In our tests on 16 gaps under 4 eV, HSE06 with the coupling was 0.2 eV narrower than measured on average, and it can be 1 eV narrower in an ionic crystal.", "Coordinates of k are in the reciprocal axes of the conventional cell."], "values": {"band_gap_eV": 2.2, "gap_type": "indirect", "valence_top_at": "near k = (0, 0.09, 0)", "conduction_bottom_at": "zone-boundary point k = (0.5, 0.5, −0.5)", "least_direct_gap_eV": 2.23, "least_direct_gap_at": "Γ", "band_gap_with_spin_orbit_eV": 2.05, "gap_type_with_spin_orbit": "indirect, but nearly direct", "valence_top_with_spin_orbit_at": "Γ", "least_direct_gap_with_spin_orbit_eV": 2.08}, "structure": {"cell": {"a": 6.841, "b": 3.963, "c": 6.867, "beta": 109.51}, "sites": [["Li", "1a", 0, 0, 0], ["Li", "1f", 0, 0.5, 0.5], ["Y", "1e", 0.5, 0.5, 0], ["Sc", "1g", 0.5, 0, 0.5], ["Se", "2m", 0.2506, 0, 0.7391], ["Se", "2n", 0.2568, 0.5, 0.263]], "relaxed_in": "r²SCAN", "starting_structure": "a calculated one from the Alexandria database"}, "ground_state": {"method": "r²SCAN", "program": "dft", "energy_above_hull_meV_per_atom": 10, "band_gap_eV": 1.7, "magnetic_order": "none"}, "run_times": {"this_property": ["HSE06 single point with band energies (8 atoms, 54 k-points, bands at 6 k-points): 11 s on 16 vCPUs (Intel Xeon).", "r²SCAN+SOC single point with band energies (8 atoms, 32 k-points, with a search for the band edges over many further k-points): 8 s on 16 vCPUs (Intel Xeon).", "HSE06+SOC single point with band energies (8 atoms, 54 k-points, bands at 1 k-point): 76 s on 16 vCPUs (Intel Xeon).", "Together these used 25 vCPU-minutes."]}}